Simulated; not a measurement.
{"film": "amorphous In–Ga–Zn oxide (In:Ga:Zn = 3:1:1)", "defect": "one H in an oxygen vacancy", "series": "Single H atoms in oxygen vacancies in amorphous In–Ga–Zn oxide (In:Ga:Zn = 3:1:1), from site to site", "method": "Plane-wave PAW DFT in our DFT code, at the one k-point (¼, ¼, ¼) and at the film's own fixed lattice. r²SCAN found the structures, with the middle of a smooth cutoff at 330 eV in the searches and then at 540 eV. HSE06, DD-PBE0 and HISS are single points at those structures, at 510 eV. DD-PBE0 has 1/ε∞ = 0.26 of exact exchange, by the film's calculated ε∞, and HISS is a double range-separated hybrid. An even number of electrons was relaxed without spin, and then tested for a lower magnetic state in r²SCAN, but in the hybrids only at saddles with a narrow gap. \"HSE06, relaxed\" is no single point, but has each structure converged again in HSE06. At each charge DFT relaxed starting structures about the site, and for a full shell that stayed there a learned potential proposed more. The lowest form at the site was taken, which needn't be the lowest in the cell. Where hops were searched, it then settled, step by step, into any lower minimum that it reaches with its electrons kept, either over less than 0.2 eV or, if that minimum is no hop away, by a way no higher than its lowest hop. Values are for the settled form unless they say otherwise. Only forms with the H on metal were searched, and a hydroxyl beside trapped electrons may lie lower. Further electrons count as the defect's if a metal within 4.2 Å of the H has a good share of them, so their trap may be a new bond beside it. Some starts at −1 moved metals or an O by 1 to 3 Å to make room for one, and how fast such a form arises is unknown. The learned potential followed up only the first round of those starts, and only where that gave a new or lower form. A formation energy has the Fermi level at the conduction edge, counts O from ½O₂ and H from ½H₂ at rest, and has Kumagai and Oba's correction for a charge's images. A level (q/q′) is the Fermi level at which those charges tie. Levels are counted from the same method's conduction edge in the perfect cell, with its atoms at rest, so a negative one is in the gap and a positive one in the band. That edge is at Γ, from a 2×2×2 mesh. Electrons that spread over more than a quarter of the atoms are the band's, and give no value. Atoms' shares and charges, lengths and harmonic wavenumbers are r²SCAN's. A free energy adds the ideal gas and three modes for each atom that comes or goes, and no other change in the film's vibrations or edges. To see whether the glass itself had relaxed, each full shell's form was undone, with any missing O put back in the best of up to 25 holes. A form one hop away wasn't, and may include such a gain. It's the end of one of the lowest few hops, and others may end lower. In, Ga and Zn count as bonded to O within 2.65, 2.35 and 2.5 Å, and to H within 2.45, 2.2 and 2.25. A bond to O is broken or made if it passes that by 0.15 Å on both sides. Coordinates are in Å from the O, the vacant site, the H or the middle of two H.", "film's_making": "The film is modelled by 8 cubic, periodic and stoichiometric cells of 168 atoms, with no surface and no hydrogen of their own. A learned potential cooled each from a melt, at 10 K/ps from 1,900 to 700 K, at no pressure. r²SCAN relaxed the cells to zero pressure, though a cube keeps a shear stress of about 1 GPa, and aged them: it put a vacancy (neutral, and +2) or a proton at each O, or a hydride beside each metal atom, relaxed, undid that and relaxed again, and kept any form that was over 0.04 eV lower with no O–O or metal–metal bond. A wider search can still find lower ones. A sputtered or ALD film isn't made so, and its structure may differ.", "known_errors": "At 34 sites r²SCAN's search was repeated with twice the effort and another seed. Of their 60 forms, 49 kept their energy within 0.05 eV. Seven came out lower, by up to 0.4 eV (about 30% of r²SCAN's gap), and four higher, by up to 0.75. Forms in five compositions were relaxed again in cells eight times as large, in r²SCAN at the lower cutoff and with no new search. Some bare vacancies then gave their electrons to the band, and fell by 0.4 to 1.5 eV (30% of r²SCAN's gap or more), so the small cell can hold forms that a film wouldn't. They were all three neutral ones whose filled level lay within 0.3 eV of the conduction edge, three of 13 from there to 0.7, and seven of nine at +1 within 0.6, but none of 13 deeper forms. With electrons kept at the defect, 39 levels moved by 0.05 eV (root mean square; 4% of that gap), and 81 formation energies by 0.06, but 20 others, in which more than five atoms move over 0.5 Å, by 0.18 (15%). At the same structures, 16 r²SCAN levels differed in VASP by 0.04 eV, and 40 formation energies by 0.07 (root mean squares; 3 and 5% of the gap). From each method's conduction edge, 29 levels lay on average 0.57 eV higher in r²SCAN than in the RPA with G₀W₀'s edge, and 0.40 higher in HSE06 (19 and 14% of G₀W₀'s gap). DD-PBE0's and HISS's differed from the RPA's by 2 and 5% of it (root mean squares), though their gaps are 17% wider. Those tests were made before starts that rearrange the film were added at −1. With about twice the starts, that form's energy then stayed within 0.05 eV at 11 of 16 sites, fell at two, by up to 0.7 eV (about half of r²SCAN's gap), and rose at three, by up to 0.5. In cells eight times as large, 20 forms with two electrons trapped beside one H were relaxed again too. Five of the nine whose filled level lay over r²SCAN's conduction edge or within 0.3 eV of it gave them to the band, but none of 11 deeper ones. With their electrons kept, their levels moved by 0.05 eV (root mean square; 3% of r²SCAN's gap). ", "lab_check": "We found no measured thermodynamic level or formation energy of this defect in an amorphous film, so those and their trends with composition are unchecked. In crystalline ZnO, r²SCAN makes H on an O site a shallow donor, as is observed. Five of hydrogen's harmonic wavenumbers in crystalline ZnO and In₂O₃ were 5.3% from measured ones in r²SCAN (root mean square, with the stretches' anharmonicity taken out), which just misses our bar of 5%. This defect's two were 8% low and 5% high. HSE06's gap of amorphous InGaZnO₄ is 21% under measured ones, and DD-PBE0's and HISS's are 8 to 9% over.", "cell": {"atoms": "In42 Ga14 Zn14 O98", "side_Å": 13.0, "film's_density_g/cm³": 6.27}, "site": "cell 3, site 136 (In3Ga), an O that was chosen at random, apart from its cell's others", "that_O_in_the_perfect_film": {"its_metals_(and_how_many_O_each_has)": "Ga at 1.87 Å (5 O), In at 2.18 Å (5 O), In at 2.25 Å (6 O), In at 2.30 Å (5 O)", "Bader_charge_e": -1.31, "electron's_potential_energy_over_the_mean_at_O_eV": -0.34, "atoms_within_3.5_Å_xyz": "O 0.00 0.00 0.00; Ga 0.81 -0.43 1.64; In 1.86 0.38 -1.08; In -0.59 -1.81 -1.21; In -0.65 2.20 0.23; O 2.65 -0.20 0.74; O -1.01 -0.63 2.55; O 1.48 2.43 -0.12; O 1.57 -1.64 -1.74; O -1.66 -0.28 -2.42; O -2.59 1.30 0.70; O 1.15 1.18 2.57; O -2.48 -1.94 -0.08; O -1.40 2.35 -1.72; In -2.86 -0.64 1.51; O 1.28 1.43 -2.71; O 1.19 -2.09 2.36"}, "cell's_gap_eV": {"r²SCAN": 1.14, "HSE06": 2.22, "DD-PBE0": 3.01, "HISS": 3.12, "HSE06, relaxed": 2.33}, "calculated_static_permittivity_in_the_correction": 13.9, "charges": [{"charge": "+1", "starting_structures": "28", "hydrogen_is": "H on metal", "hydrogen": [{"nearest_O_Å": 2.525, "its_metals": "Ga at 1.67 Å (4 O), In at 2.06 Å (5 O)", "Bader_charge_e": -0.49}], "from_the_chosen_site_Å": 0.35, "film's_change": {"furthest_move": "O by 0.83 Å", "move_over_0.5_Å": "3 O and 1 Zn", "bonds_broken": "1 In–O and 2 Zn–O", "bonds_made": "3 In–O, 1 Ga–O and 1 Zn–O"}, "atoms_within_3.5_Å_xyz": "H 0.00 0.00 0.00; Ga 0.80 -0.22 1.45; In -0.47 -1.48 -1.35; O 2.46 -0.11 0.54; O -0.96 -0.33 2.44; In 2.40 0.68 -1.36; O -2.37 -1.60 -0.16; O 1.69 -1.29 -1.92; In -0.56 2.83 0.11; O -1.61 0.05 -2.41; O -2.34 1.69 0.65; O 1.24 1.37 2.42; O 1.53 2.64 -0.22; O -0.21 -3.12 -0.09; In -2.83 -0.27 1.39; O 1.23 -1.81 2.35", "H's_wavenumbers_cm⁻¹": [1498, 845, 781], "formation_energy_eV": {"r²SCAN": 3.34, "HSE06": 3.37, "DD-PBE0": 3.74, "HISS": 4.11, "HSE06, relaxed": 3.43}, "of_which_the_images'_correction_in_r²SCAN_eV": 0.08, "a_lower_form_one_hop_away": {"hop": "from H on metal to a hydroxyl", "barrier_in_r²SCAN_eV": 1.64, "formation_energy_eV": {"r²SCAN": 3.28, "HSE06": 3.23, "DD-PBE0": 3.63, "HISS": 4.15, "HSE06, relaxed": 3.29}}, "to_add_for_a_free_energy_eV": {"for its O, against 0.2 bar of O₂": {"100 °C": -0.4}, "for its H, against 0.05 bar of H₂": {"100 °C": 0.31}, "note": "Those two gases can't be in equilibrium together. In H₂, water sets a far lower potential for O, which wasn't calculated."}}, {"charge": "0", "starting_structures": "10, of which 7 gave electrons to the conduction band and 1 trapped their charge elsewhere in the film", "hydrogen_is": "H on metal", "hydrogen": [{"nearest_O_Å": 2.495, "its_metals": "Ga at 1.70 Å (4 O), In at 1.99 Å (4 O)", "Bader_charge_e": -0.48}], "trapped_electrons": {"of_the_highest_filled_level": "In with 4 O has 21% (and gains 0.31 e), In with 4 O has 15% (and gains 0.39 e)", "closest_of_those_metals": "In–In at 3.10 Å, against 3.59 in the perfect film"}, "from_the_chosen_site_Å": 0.52, "film's_change": {"furthest_move": "O by 3.07 Å", "move_over_0.5_Å": "12 O, 2 Zn and 4 In", "bonds_broken": "4 In–O and 2 Zn–O", "bonds_made": "7 In–O, 2 Ga–O and 3 Zn–O"}, "trapped_electrons'_Kohn–Sham_level_eV": {"r²SCAN": -0.12, "HSE06": -0.64, "DD-PBE0": -1.38, "HISS": -1.24, "HSE06, relaxed": -0.61}, "formation_energy_eV": {"r²SCAN": 5.35, "HSE06": 5.4, "DD-PBE0": 5.45, "HISS": 6.04, "HSE06, relaxed": 5.38}}, {"charge": "−1", "starting_structures": "119, of which 83 gave electrons to the conduction band, 2 went to another place or bonding and 2 trapped their charge elsewhere in the film", "hydrogen_is": "H on metal", "hydrogen": [{"nearest_O_Å": 2.528, "its_metals": "Ga at 1.67 Å (4 O), In at 2.02 Å (4 O)", "Bader_charge_e": -0.5}], "trapped_electrons": {"of_the_highest_filled_level": "In with 3 O has 18% (and gains 0.62 e), In with 4 O has 17% (and gains 0.62 e)", "closest_of_those_metals": "In–In at 2.71 Å, against 3.28 in the perfect film"}, "from_the_chosen_site_Å": 0.67, "film's_change": {"furthest_move": "O by 1.70 Å", "move_over_0.5_Å": "2 O, 1 In, 1 Ga and 1 Zn", "bonds_broken": "2 In–O and 1 Zn–O", "bonds_made": "1 Ga–O and 1 Zn–O"}, "atoms_within_3.5_Å_xyz": "H 0.00 0.00 0.00; Ga 0.87 -0.72 1.23; In -0.62 1.91 -0.15; In 1.58 -0.78 -1.73; O -0.98 -1.05 2.08; O 2.57 -0.40 0.19; O -2.51 0.89 0.28; O 1.24 0.77 2.28; O 1.39 2.32 -0.38; In -0.59 -2.40 -1.73; O -1.31 1.90 -2.13; In -2.85 -1.07 1.01; Zn 2.64 1.72 0.97; O 1.24 -2.45 1.84; O 1.35 0.83 -3.00; O -2.34 -2.48 -0.48; O -1.71 -0.75 -2.89; Zn -0.54 0.51 3.39", "H's_wavenumbers_cm⁻¹": [1495, 877, 850], "trapped_electrons'_Kohn–Sham_level_eV": {"r²SCAN": -0.42, "HSE06": -1.06, "DD-PBE0": -1.8, "HISS": -1.68, "HSE06, relaxed": -1.08}, "formation_energy_eV": {"r²SCAN": 5.28, "HSE06": 4.81, "DD-PBE0": 4.49, "HISS": 4.72, "HSE06, relaxed": 4.75}, "of_which_the_images'_correction_in_r²SCAN_eV": 0.1, "to_add_for_a_free_energy_eV": {"for its O, against 0.2 bar of O₂": {"100 °C": -0.4}, "for its H, against 0.05 bar of H₂": {"100 °C": 0.32}, "note": "Those two gases can't be in equilibrium together. In H₂, water sets a far lower potential for O, which wasn't calculated."}}], "level_(+1/−1)_from_the_conduction_edge_eV": {"r²SCAN": 0.97, "HSE06": 0.72, "DD-PBE0": 0.38, "HISS": 0.31, "HSE06, relaxed": 0.66}, "that_level_with_the_lower_forms_one_hop_away_eV": {"r²SCAN": 1.0, "HSE06": 0.79, "DD-PBE0": 0.43, "HISS": 0.28, "HSE06, relaxed": 0.73}, "stable_charge_at_the_conduction_edge,_before_any_hop": {"r²SCAN": "+1", "HSE06": "+1", "DD-PBE0": "+1", "HISS": "+1", "HSE06, relaxed": "+1"}, "those_methods_agree_on_it": true, "formation_energy_of_this_site's_vacancy_with_no_H,_before_any_settling_elsewhere,_by_charge_eV": {"+2": {"r²SCAN": 3.74, "HSE06": 3.88, "DD-PBE0": 4.6, "HISS": 5.05, "HSE06, relaxed": 3.97}, "0": {"r²SCAN": 4.05, "HSE06": 3.71, "DD-PBE0": 3.73, "HISS": 4.01, "HSE06, relaxed": 3.7}}, "energy_of_filling_it_from_H₂,_for_each_H,_with_electrons_at_the_conduction_edge_eV": {"from charge 0 to +1": {"r²SCAN": -0.71, "HSE06": -0.33, "DD-PBE0": 0.01, "HISS": 0.1, "HSE06, relaxed": -0.27}, "from charge +2 to +1": {"r²SCAN": -0.4, "HSE06": -0.5, "DD-PBE0": -0.86, "HISS": -0.94, "HSE06, relaxed": -0.53}}, "repeats": [{"method": "Exact exchange with RPA correlation in our DFT code, on r²SCAN's orbitals, with a screening cutoff of 200 eV and at the same k-point and structures. The program warns of so coarse a mesh, but in one InGaZnO₄ cell a 2×2×2 one moved a level and two barriers by under 0.01 eV (about 1% of a barrier). The gap and the edge are G₀W₀'s, on r²SCAN, with a 2×2×2 mesh and a screening cutoff of 100 eV, and the images' correction is r²SCAN's.", "cell's_gap_eV": 2.59, "level_(+1/−1)_from_the_conduction_edge_eV": 0.37}], "notes": ["At charge 0, in r²SCAN, the highest filled level lies over the conduction edge or within 0.6 eV of it, so in a larger cell the band may take its electrons."], "note_on_the_runs": "A run of rough relaxations has up to four, with the time of all and the steps of the longest.", "run_times": ["rough r²SCAN relaxations of a search, in our DFT code, 20 runs (168 atoms): 79 to 704 s each on 8 vCPUs (AMD EPYC, Intel Xeon).", "relaxations with a learned potential, and not DFT, 2 runs (168 atoms): 6 s each on one shared H100.", "rough r²SCAN relaxations of a search, in our DFT code, 66 runs (168 atoms): 121 to 1,936 s each on 4 vCPUs (AMD EPYC, AMD EPYC 9755, Intel Xeon).", "r²SCAN relaxation and single point, in our DFT code, 7 runs (168 atoms): 170 to 697 s each on 8 vCPUs (AMD EPYC, AMD EPYC 9755).", "single points in HSE06, DD-PBE0, HISS, with the search for lower states, in our DFT code, 3 runs (168 atoms): 45 to 153 s each on one H100.", "HSE06 relaxation and single point, in our DFT code, 3 runs (168 atoms): 24 to 72 s each on one H100.", "single points in HSE06, DD-PBE0, HISS, with the search for lower states, in our DFT code, 2 runs (168 atoms): 44 to 48 s each on one H200.", "HSE06 relaxation and single point, in our DFT code, 2 runs (168 atoms): 22 to 31 s each on one H200.", "r²SCAN force constants by finite differences, in our DFT code, 3 runs (168 atoms): 284 to 369 s each on 8 vCPUs (AMD EPYC, AMD EPYC 9755).", "the molecule O₂ in each method, in our DFT code (2 atoms): 46 s on one H200.", "the molecule H₂ in each method, in our DFT code (2 atoms): 46 s on one H200.", "single point with r²SCAN, then GW, in our DFT code (168 atoms): 43 s on one H100.", "single point with r²SCAN, then the RPA, in our DFT code (168 atoms): 89 s on one H200.", "single point with r²SCAN, then the RPA, in our DFT code (168 atoms): 109 s on one H100.", "single points in r²SCAN, HSE06, DD-PBE0, HISS, with the search for lower states, in our DFT code (168 atoms): 135 s on one H200.", "single points in HSE06, with the search for lower states, in our DFT code (168 atoms): 39 s on one H200."]}